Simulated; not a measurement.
{"formula": "Ga2TeSe2", "space_group": "I4_1md", "property": "Seebeck coefficient against doping and temperature", "of": {"carriers": "electrons"}, "method": {"name": "Boltzmann equation at a constant relaxation time, on r²SCAN's bands with spin–orbit coupling and without rVV10", "program": "The DFT code and BoltzTraP2 26.3.1"}, "notes": ["BoltzTraP2 interpolated the bands from 153 k-points that symmetry leaves distinct, and misses further points near the edges by about 1 meV.", "Each mass is that of one parabolic band with as many electrons and the same conductivity or Seebeck coefficient.", "The values without an axis are for grains of all orientations side by side.", "While one sign of carrier conducts, the coefficient depends on how the relaxation time changes with energy, and not on its length. The second set of values has scattering in proportion to the density of states, which in doped crystals missed measurements by more, nearly always falling short, and sometimes had the wrong sign.", "Doping only moves the Fermi level in the static crystal's bands, which is crude at 10²¹ per cm³. Phonon drag and polarons are left out, and whether the crystal can be so doped or so heated isn't calculated.", "The remaining notes are on the crystal's structure and ground state.", "The gap in r²SCAN+rVV10 is typically 20 to 30% too narrow, by our tests.", "With spin–orbit coupling a gap in r²SCAN+rVV10 is usually too narrow, so it needn't be nearer the real one than the gap without."], "caution": "Some of these results are doubtful; see the notes after them.", "values": {"net_doping_per_cm3": [1e+18, 1e+19, 1e+20, 1e+21], "seebeck_coefficient_microvolt_per_K": {"300 K": [-501, -306, -139, -44], "600 K": [-612, -415, -228, -80], "900 K": [-672, -474, -280, -107]}, "seebeck_coefficient_with_scattering_by_density_of_states_microvolt_per_K": {"300 K": [-435, -241, -74, -5], "600 K": [-530, -333, -148, -21], "900 K": [-591, -394, -202, -44]}, "seebeck_coefficient_by_axis_microvolt_per_K": {"a": {"300 K": [-499, -304, -136, -45], "600 K": [-610, -413, -226, -83], "900 K": [-672, -474, -281, -111]}, "c": {"300 K": [-504, -310, -146, -43], "600 K": [-618, -421, -233, -75], "900 K": [-672, -474, -280, -100]}}, "conductivity_over_relaxation_time_1e18_per_ohm_m_s": {"300 K": [0.067, 0.67, 6.3, 45], "600 K": [0.057, 0.57, 5.5, 40], "900 K": [0.047, 0.47, 4.5, 35]}, "conductivity_over_relaxation_time_by_axis_1e18_per_ohm_m_s": {"a": {"300 K": [0.068, 0.67, 6.3, 43], "600 K": [0.057, 0.57, 5.4, 39], "900 K": [0.047, 0.46, 4.5, 34]}, "c": {"300 K": [0.065, 0.65, 6.2, 50], "600 K": [0.058, 0.58, 5.7, 43], "900 K": [0.049, 0.49, 4.7, 36]}}, "undoped_seebeck_coefficient_microvolt_per_K": {"900 K": -689}, "undoped_seebeck_coefficient_with_scattering_by_density_of_states_microvolt_per_K": {"900 K": -444}, "undoped_seebeck_coefficient_by_axis_microvolt_per_K": {"a": {"900 K": -657}, "c": {"900 K": -754}}, "undoped_conductivity_over_relaxation_time_1e18_per_ohm_m_s": {"900 K": 6.3e-05}, "undoped_conductivity_over_relaxation_time_by_axis_1e18_per_ohm_m_s": {"a": {"900 K": 6.3e-05}, "c": {"900 K": 6.3e-05}}, "undoped_carriers_of_each_sign_per_cm3": {"900 K": 1000000000000000.0}, "fermi_level_above_the_conduction_band_bottom_eV": {"300 K": [-0.08, -0.02, 0.06, 0.24], "600 K": [-0.23, -0.11, 0.02, 0.22], "900 K": [-0.41, -0.23, -0.05, 0.19]}, "conductivity_mass_in_electron_masses": {"300 K": [0.42, 0.42, 0.45, 0.62], "600 K": [0.49, 0.49, 0.51, 0.7], "900 K": [0.6, 0.6, 0.62, 0.82]}, "seebeck_mass_in_electron_masses": {"300 K": [1.1, 1.1, 1.2, 1.5], "600 K": [1.3, 1.3, 1.3, 1.4], "900 K": [1.3, 1.3, 1.3, 1.3]}, "highest_power_factor_over_relaxation_time_1e10_W_per_m_K2_s": {"300 K": 13, "600 K": 35, "900 K": 49}, "doping_at_that_power_factor_per_cm3": {"300 K": 3e+20, "600 K": 3e+20, "900 K": 4e+20}, "seebeck_coefficient_at_that_power_factor_microvolt_per_K": {"300 K": -92, "600 K": -144, "900 K": -170}, "with_a_coefficient_of_at_least_100_microvolt_per_K": {"highest_power_factor_over_relaxation_time_1e10_W_per_m_K2_s": {"300 K": 13}, "doping_at_that_power_factor_per_cm3": {"300 K": 2e+20}, "seebeck_coefficient_at_that_power_factor_microvolt_per_K": {"300 K": -100}}, "gap_of_these_bands_eV": 1.88}, "structure": {"cell": {"a": 7.279, "c": 10.672}, "sites": [["Ga", "8b", 0, 0.2252, 0], ["Te", "4a", 0, 0, 0.5994], ["Se", "8b", 0, 0.2497, 0.2256]], "relaxed_in": "r²SCAN+rVV10", "starting_structure": "a calculated one from the Materials Project"}, "ground_state": {"method": "r²SCAN+rVV10", "program": "dft", "energy_above_hull_meV_per_atom": 0, "magnetic_order": "none"}, "notes_on_the_results": {"notes": ["The bands have a gap of 1.88 eV, against a gap of 2.05 eV without spin–orbit coupling.", "Within 0.3 eV of their bottom, the conduction bands have minima at the zone-boundary point k = (0.5, 0, 0.5) (4 valleys), at Γ (one valley, 0.09 eV higher) and at Γ (one valley, 0.15 eV higher). Here k is in the reciprocal axes of the conventional cell. Valleys with a barrier of under 15 meV between them count as one.", "The undoped values hang on the gap, and the coefficient above all on the assumption that electrons and holes have the same relaxation time. At 900 K they hold only for a perfect crystal, since a real one's defects can outnumber so few carriers. At 900 K the coefficient can be tens of μV/K off, since the sums count no state over 18 kT from the Fermi level. At 300 and 600 K the gap is too wide for the sums to give them.", "The highest power factor is sought among the dopings of 10¹⁷ to 10²¹ per cm³ that give the coefficient the carriers' own sign, and leave the Fermi level within 0.5 eV of the gap. At 300 K its coefficient is under 100 μV/K in size, so the carriers' own conduction of heat would leave a poor thermoelectric."], "on_the_method": {"known_error": "In our only tests with gaps over 1 eV in r²SCAN, on three oxides and TiCoSb, whose gaps reach 2.2 eV, it fell short of all 14 measured coefficients, typically by a third."}}, "run_times": {"this_property": ["r²SCAN single point, 2 runs (10 atoms): 11 s (75 k-points) and 16 s (5×5×5 k-mesh) on 4 vCPUs (Intel Xeon 6975P-C).", "r²SCAN single point with band energies, 2 runs (10 atoms, 75 k-points): 20 s (bands at 18 k-points) and 23 s (bands at 43 k-points) on 4 vCPUs (Intel Xeon 6975P-C).", "r²SCAN+SOC single point with band energies, 3 runs (10 atoms, 75 k-points): from 25 s (bands at 18 k-points) to 57 s (bands at 76 k-points) on 16 vCPUs (AMD EPYC), summing to 2.3 min.", "BoltzTraP2, band interpolation and Boltzmann transport (10 atoms, 16 bands, 153 irreducible k-points): 6 s on 4 vCPUs (AMD EPYC).", "BoltzTraP2, band interpolation and search for valleys (10 atoms, 16 bands, 153 irreducible k-points): 4 s on 4 vCPUs (AMD EPYC).", "Together these used 42 vCPU-minutes."]}}